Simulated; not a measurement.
{"material": "amorphous Ga₀.₉Ta₀.₁O₁.₆ on 4H-SiC", "family": "amorphous insulators on GaN and silicon carbide", "design": {"channel": "4H-SiC", "host": "Ga", "guest": "Ta", "share": 0.1, "nitrogen": 0}, "what": "one cell of amorphous Ga₀.₉Ta₀.₁O₁.₆", "formula": "Ga41Ta5O74", "method": "Quenched from the melt with the learned potential PET-MAD, which also gave the vibrations, and relaxed with its cell in r²SCAN (our DFT code). The gap with vibrations is from one snapshot, so its difference from the gap at rest is noisy. A gap is at Γ. It passes over one filled level for every 20 anions, and up to as many empty ones that are spread over fewer than ten atoms. The optical permittivity is from r²SCAN in VASP.", "check_against_measurements": {"summary": "Barriers for holes were compared with 18 photoemission values from three groups, mostly of simple oxides on GaN. A change of insulator within one group's values was 0.63 eV off, against 1.03 eV for predicting no change, but among the metal oxides alone it was hardly better than predicting no change. Barriers for electrons failed the same check (1.6 eV off, no better than no change), and oxynitrides, the interface's own dipole and the other properties are unchecked.", "properties": {"barrier for holes": {"bar": "missed, with an error in a change of 0.63 eV, where 0.5 was allowed and predicting no change gives 1.03", "least_change_taken_as_resolved": "0.65 eV"}}, "failed": {"barrier for electrons": "an error in a change of 1.63 eV, against a bar of 0.50 and 1.60 for predicting no change"}}, "known_limit": "Against 12 measured cases on GaN and SiC, ten of this method's conduction edges were within about 0.8 eV, as often high as low. MgO's was about 3 eV too low, and that of an oxide of Al and Ti 1.5 eV too high. So a change in the barrier for electrons between insulators was no better than predicting none.", "caveats": ["By our own rule, a cell is partly crystallised if its cations' strongest Bragg peak is over half a perfect crystal's. Glassy ones have 0.15 to 0.4 of it, and some lie between.", "The hybrid's gaps of these glasses can miss those of real films by about 2 eV either way. Silica's is 9.9 eV against a measured 8.9 (Afanas'ev and Stesmans, 2000), and MgO's barriers on GaN are 2.3 eV for holes and 0.1 for electrons, against a measured 1.2 and 2.8 (Supardan and colleagues, 2019)."], "quench_ps": 15.0, "partly_crystallised": false, "density_g_cm3": 5.46, "optical_permittivity_zz": 3.508, "gap_ev": {"r2scan": 3.013, "hse06": 4.163, "dielectric_dependent_pbe0": 5.256, "dielectric_dependent_pbe0_with_vibrations": 5.026}, "cations": {"Ga": {"anions_around": 4.512, "median_bond_angstrom": 1.888}, "Ta": {"anions_around": 5.6, "median_bond_angstrom": 1.973}}, "largest_force_left_ev_angstrom": 0.032, "structure_from_learned_potential": {"lattice_angstrom": [[11.474, 0.0, 0.0], [0.0, 11.474, 0.0], [0.0, 0.0, 11.474]], "sites_fractional": [["O", 0.9382, 0.4953, 0.546], ["O", 0.5221, 0.2682, 0.87], ["O", 0.7313, 0.4595, 0.7038], ["O", 0.3181, 0.1862, 0.6544], ["O", 0.202, 0.6054, 0.1154], ["O", 0.743, 0.6846, 0.5728], ["O", 0.1691, 0.7541, 0.4992], ["Ga", 0.7211, 0.048, 0.0564], ["O", 0.3555, 0.1167, 0.9057], ["O", 0.5574, 0.4744, 0.8464], ["O", 0.9702, 0.6511, 0.3816], ["O", 0.7205, 0.0594, 0.8898], ["O", 0.9888, 0.9263, 0.4277], ["O", 0.1432, 0.3554, 0.5875], ["Ga", 0.0643, 0.7846, 0.3837], ["O", 0.3157, 0.3829, 0.7644], ["Ga", 0.5305, 0.9793, 0.4148], ["Ga", 0.2727, 0.9838, 0.9573], ["O", 0.8034, 0.8937, 0.3089], ["Ta", 0.7352, 0.8076, 0.1898], ["O", 0.4613, 0.8877, 0.3028], ["Ga", 0.0786, 0.1686, 0.1333], ["Ga", 0.8943, 0.0291, 0.5142], ["Ga", 0.6703, 0.0867, 0.6082], ["Ga", 0.7724, 0.5729, 0.0525], ["Ta", 0.6234, 0.7812, 0.6089], ["Ga", 0.5182, 0.1027, 0.8797], ["O", 0.76, 0.506, 0.4143], ["O", 0.0251, 0.1228, 0.5233], ["Ga", 0.1614, 0.4466, 0.1425], ["Ga", 0.0401, 0.4607, 0.6607], ["Ga", 0.6031, 0.6299, 0.8443], ["O", 0.1408, 0.2109, 0.8513], ["O", 0.1819, 0.1908, 0.3894], ["Ta", 0.9217, 0.5011, 0.344], ["Ta", 0.3214, 0.3696, 0.6031], ["Ga", 0.4734, 0.8358, 0.0365], ["O", 0.0168, 0.5233, 0.1987], ["O", 0.7778, 0.1246, 0.4542], ["O", 0.9366, 0.1801, 0.8487], ["Ga", 0.597, 0.3549, 0.7391], ["O", 0.5593, 0.0716, 0.0362], ["Ga", 0.9396, 0.9426, 0.227], ["O", 0.7975, 0.4393, 0.2187], ["O", 0.3726, 0.3085, 0.4354], ["Ga", 0.5004, 0.1376, 0.1699], ["O", 0.6883, 0.8383, 0.7562], ["O", 0.042, 0.6945, 0.9609], ["O", 0.64, 0.7126, 0.2761], ["Ga", 0.7211, 0.1725, 0.3132], ["Ga", 0.0331, 0.318, 0.9089], ["O", 0.5041, 0.7507, 0.497], ["Ga", 0.8297, 0.3304, 0.0867], ["Ga", 0.0485, 0.6727, 0.1263], ["O", 0.2034, 0.9299, 0.3429], ["O", 0.2591, 0.4352, 0.2846], ["O", 0.4249, 0.7196, 0.1442], ["O", 0.3882, 0.4651, 0.0297], ["Ga", 0.7846, 0.5319, 0.5724], ["O", 0.989, 0.3558, 0.3711], ["O", 0.3211, 0.5155, 0.5374], ["Ga", 0.6488, 0.465, 0.2965], ["Ga", 0.339, 0.786, 0.5067], ["O", 0.4948, 0.6935, 0.941], ["O", 0.1337, 0.5707, 0.7282], ["O", 0.5241, 0.6919, 0.7173], ["O", 0.6304, 0.5, 0.0825], ["Ga", 0.3497, 0.5281, 0.3765], ["Ga", 0.1479, 0.7191, 0.6534], ["O", 0.818, 0.0239, 0.6572], ["O", 0.0392, 0.8081, 0.2179], ["O", 0.5027, 0.36, 0.6076], ["O", 0.1229, 0.0541, 0.0323], ["O", 0.9756, 0.2669, 0.0582], ["Ga", 0.2913, 0.2294, 0.8138], ["O", 0.3442, 0.9361, 0.0949], ["O", 0.6976, 0.2269, 0.6968], ["Ga", 0.8157, 0.4622, 0.8488], ["O", 0.017, 0.7791, 0.7114], ["Ga", 0.3253, 0.9604, 0.2502], ["O", 0.3027, 0.7669, 0.6711], ["O", 0.1574, 0.9398, 0.8499], ["Ga", 0.1075, 0.0461, 0.3924], ["O", 0.7631, 0.1881, 0.1544], ["O", 0.8365, 0.9472, 0.0997], ["O", 0.7433, 0.3224, 0.9284], ["Ta", 0.5284, 0.3947, 0.0012], ["O", 0.5976, 0.0721, 0.2853], ["Ga", 0.144, 0.5777, 0.8932], ["O", 0.96, 0.4098, 0.7904], ["O", 0.9321, 0.9394, 0.8787], ["Ga", 0.3508, 0.6221, 0.0427], ["O", 0.6403, 0.9342, 0.5293], ["Ga", 0.0398, 0.8225, 0.8593], ["O", 0.8395, 0.6929, 0.1305], ["O", 0.1297, 0.4386, 0.9705], ["O", 0.0129, 0.0824, 0.2549], ["O", 0.4035, 0.8896, 0.8922], ["O", 0.2802, 0.6622, 0.8988], ["O", 0.628, 0.8655, 0.0779], ["O", 0.6345, 0.309, 0.3542], ["Ga", 0.5259, 0.2828, 0.4655], ["Ga", 0.4805, 0.7154, 0.2999], ["Ga", 0.0488, 0.0668, 0.8843], ["Ga", 0.7978, 0.9402, 0.7965], ["O", 0.3348, 0.6885, 0.3666], ["Ga", 0.4147, 0.0667, 0.6207], ["O", 0.1881, 0.2821, 0.1572], ["O", 0.3622, 0.1264, 0.2482], ["Ga", 0.2834, 0.2696, 0.294], ["O", 0.5351, 0.1292, 0.512], ["O", 0.5351, 0.049, 0.7268], ["O", 0.5061, 0.5309, 0.3247], ["Ga", 0.0702, 0.2679, 0.4739], ["Ga", 0.7836, 0.1979, 0.8298], ["O", 0.5201, 0.2878, 0.1247], ["O", 0.754, 0.6138, 0.8915], ["Ga", 0.3881, 0.7497, 0.8084], ["O", 0.8817, 0.4689, 0.0043], ["O", 0.3866, 0.9527, 0.5147]]}, "structure_after_r2scan": {"lattice_angstrom": [[11.714, 0.043, -0.02], [0.043, 11.456, 0.002], [-0.02, 0.002, 11.211]], "sites_fractional": [["O", 0.9332, 0.4929, 0.543], ["O", 0.5218, 0.2707, 0.8739], ["O", 0.7292, 0.4604, 0.7011], ["O", 0.3172, 0.1895, 0.6552], ["O", 0.2082, 0.606, 0.1174], ["O", 0.7403, 0.6852, 0.5666], ["O", 0.1684, 0.7476, 0.4938], ["Ga", 0.7131, 0.0399, 0.0555], ["O", 0.351, 0.1191, 0.9083], ["O", 0.562, 0.4764, 0.8527], ["O", 0.9646, 0.652, 0.3813], ["O", 0.7243, 0.0567, 0.8893], ["O", 0.9931, 0.9267, 0.4435], ["O", 0.1458, 0.3603, 0.5866], ["Ga", 0.0543, 0.7843, 0.3895], ["O", 0.3142, 0.3855, 0.7702], ["Ga", 0.5261, 0.9812, 0.4144], ["Ga", 0.2712, 0.9822, 0.9534], ["O", 0.8162, 0.8947, 0.3107], ["Ta", 0.7372, 0.8086, 0.1963], ["O", 0.4572, 0.8913, 0.3012], ["Ga", 0.0802, 0.1664, 0.1334], ["Ga", 0.8922, 0.0327, 0.5154], ["Ga", 0.6683, 0.0876, 0.6049], ["Ga", 0.7757, 0.5623, 0.0611], ["Ta", 0.6232, 0.781, 0.6075], ["Ga", 0.5093, 0.1062, 0.8793], ["O", 0.7594, 0.5082, 0.4049], ["O", 0.0172, 0.1298, 0.5243], ["Ga", 0.1639, 0.4459, 0.1434], ["Ga", 0.0402, 0.4645, 0.6568], ["Ga", 0.6063, 0.6333, 0.8474], ["O", 0.1379, 0.2124, 0.8496], ["O", 0.1807, 0.1885, 0.3921], ["Ta", 0.9219, 0.5006, 0.3402], ["Ta", 0.3215, 0.3728, 0.605], ["Ga", 0.4751, 0.8398, 0.039], ["O", 0.023, 0.5258, 0.1963], ["O", 0.7731, 0.1244, 0.455], ["O", 0.9376, 0.1804, 0.8379], ["Ga", 0.5985, 0.3558, 0.7415], ["O", 0.5539, 0.069, 0.0337], ["Ga", 0.9416, 0.9425, 0.2147], ["O", 0.8065, 0.4299, 0.2151], ["O", 0.3716, 0.3065, 0.4372], ["Ga", 0.4962, 0.1342, 0.1705], ["O", 0.6911, 0.833, 0.7589], ["O", 0.0502, 0.6962, 0.9609], ["O", 0.6396, 0.7271, 0.2903], ["Ga", 0.7164, 0.1725, 0.3113], ["Ga", 0.0315, 0.3201, 0.9064], ["O", 0.5016, 0.753, 0.4963], ["Ga", 0.8324, 0.3212, 0.083], ["Ga", 0.0604, 0.6739, 0.1282], ["O", 0.202, 0.9323, 0.3465], ["O", 0.264, 0.4342, 0.2824], ["O", 0.4326, 0.7197, 0.1472], ["O", 0.3905, 0.4681, 0.0342], ["Ga", 0.7821, 0.5323, 0.5667], ["O", 0.9969, 0.3597, 0.367], ["O", 0.3228, 0.5178, 0.5368], ["Ga", 0.6477, 0.4643, 0.2869], ["Ga", 0.3365, 0.789, 0.504], ["O", 0.4966, 0.6975, 0.9411], ["O", 0.1377, 0.5688, 0.726], ["O", 0.526, 0.6915, 0.7162], ["O", 0.6317, 0.4939, 0.1011], ["Ga", 0.353, 0.5304, 0.373], ["Ga", 0.152, 0.7172, 0.6514], ["O", 0.813, 0.0228, 0.658], ["O", 0.0399, 0.8087, 0.218], ["O", 0.5002, 0.3621, 0.6109], ["O", 0.1216, 0.0506, 0.0303], ["O", 0.9765, 0.2613, 0.0555], ["Ga", 0.2853, 0.2323, 0.8164], ["O", 0.3395, 0.9325, 0.0944], ["O", 0.6942, 0.2268, 0.6951], ["Ga", 0.8163, 0.4609, 0.8463], ["O", 0.0204, 0.7739, 0.7073], ["Ga", 0.3206, 0.9613, 0.2525], ["O", 0.3031, 0.7654, 0.6695], ["O", 0.1578, 0.9411, 0.8421], ["Ga", 0.1039, 0.045, 0.3976], ["O", 0.7605, 0.182, 0.1507], ["O", 0.8331, 0.9418, 0.094], ["O", 0.7468, 0.319, 0.9251], ["Ta", 0.5264, 0.3958, 0.0066], ["O", 0.5971, 0.07, 0.2835], ["Ga", 0.1509, 0.5778, 0.8936], ["O", 0.9599, 0.413, 0.7865], ["O", 0.9361, 0.9386, 0.8745], ["Ga", 0.3538, 0.6256, 0.0468], ["O", 0.6362, 0.9352, 0.5285], ["Ga", 0.0438, 0.8236, 0.8562], ["O", 0.8313, 0.6857, 0.1419], ["O", 0.1312, 0.438, 0.97], ["O", 0.0119, 0.0796, 0.2547], ["O", 0.4031, 0.8917, 0.889], ["O", 0.285, 0.6615, 0.8984], ["O", 0.6285, 0.8697, 0.0824], ["O", 0.6323, 0.3104, 0.3519], ["Ga", 0.5238, 0.2872, 0.4647], ["Ga", 0.4837, 0.7188, 0.308], ["Ga", 0.0481, 0.068, 0.8785], ["Ga", 0.7986, 0.9363, 0.7988], ["O", 0.3367, 0.6908, 0.3645], ["Ga", 0.4138, 0.0713, 0.6199], ["O", 0.1864, 0.2797, 0.1576], ["O", 0.3612, 0.1254, 0.2498], ["Ga", 0.2821, 0.2672, 0.296], ["O", 0.532, 0.1319, 0.51], ["O", 0.5329, 0.0514, 0.7272], ["O", 0.5084, 0.5334, 0.3285], ["Ga", 0.0716, 0.2699, 0.4749], ["Ga", 0.786, 0.193, 0.8256], ["O", 0.5137, 0.2853, 0.1278], ["O", 0.7519, 0.6095, 0.8986], ["Ga", 0.3914, 0.7492, 0.8072], ["O", 0.8838, 0.4637, 0.0017], ["O", 0.3862, 0.954, 0.516]]}, "run_times": ["r²SCAN and HSE06 on the channel's crystal in our DFT code (8 atoms): 8 s on 16 vCPUs (Intel Xeon).", "melt, quench and vibrations of the glass with PET-MAD, 6 runs (120 atoms): 2,611 to 5,065 s each on 4 vCPUs (AMD EPYC).", "r²SCAN relaxation of the glass in our DFT code, 6 runs (120 atoms): 136 to 478 s each on 16 vCPUs (AMD EPYC, Intel Xeon).", "levels of the glass in our DFT code, once with HSE06 and twice with dielectric-dependent PBE0, 6 runs (120 atoms): 366 to 683 s each on 16 vCPUs (AMD EPYC).", "melt and quench of the insulator on the channel with PET-MAD, 10 runs (289 atoms): 728 to 1,948 s each on 16 vCPUs (AMD EPYC, Intel Xeon).", "r²SCAN relaxation of the stack in our DFT code, 10 runs (385 atoms): 192 to 525 s each on 16 vCPUs (AMD EPYC, Intel Xeon)."]}